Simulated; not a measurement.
{"material": "amorphous SiO₂", "defect": "Si in place of O", "method": "These results are calculated by density functional theory, in the hybrid HSE06 unless a key names another functional. The film is modelled by 6 periodic cells, with no surface, which were chosen from 12 for a low energy, a wide gap and few dangling bonds. First the learned potential PET-MAD-S 1.6 quenched them from the melt at about 80 K/ps, with springs to keep hot anions from pairing. r²SCAN then aged each by keeping whichever of over 100 local disturbances lowered it, and r²SCAN+rVV10 relaxed it to zero stress. Plain r²SCAN then relaxed its atoms once more. Each site is a random O atom of a cell. The film only relaxes about the defect, and isn't melted or annealed with it, so an impurity that was there during growth may be bonded otherwise. Our plane-wave PAW DFT code relaxed each charge at fixed volume and spin, first in r²SCAN (500 eV) from distorted starts and from the neighbouring charges' structures, and then in HSE06 (450 eV) from the best of those, at the k-point (¼, ¼, ¼), with Γ too for the band edges. Spin–orbit coupling and zero-point motion are left out. Charged cells have Kumagai and Oba's correction, and vertical levels that of Gake et al., both in our own code, with the film's dielectric constants from perturbation theory in r²SCAN, at Γ in one to three of its cells.", "known_error": "In our tests, mostly on vacancies, H and main-group guests in oxides and nitrides, a site's thermodynamic level in HSE06 moved by 0.05 eV in VASP at the same structures (root mean square), by 0.2 in a cell four times as large, and by 0.2 with 60% more starts, which moved a mean of six sites by 0.1. Most hardly moved, and a few by 1 eV or more. Those starts moved HSE06's vertical levels by 0.4 eV, and formation energies in both HSE06 and r²SCAN by 0.2, apart from two sites in Si₃N₄. Where we compared them, HSE06's gaps of such cells lay from about 1.5 eV under measured ones (SiO₂ and AlN) to about 1 over (Nb₂O₅), so whether a level near an edge is in a real film's gap isn't settled.", "check_against_measurements": "In HSE06, eleven vertical levels in amorphous oxides were 0.9 eV from measured absorption, photoemission and detrapping energies (root mean square), which misses our bar of 0.6, though an absorption also has the attraction that these leave out. The error in a change was 1.2 eV, against 2.1 for predicting none. HSE06's thermodynamic levels in two silicate glasses failed against redox potentials in melts: under 80% of pairs were in order, and changes were worse than predicting none. A melt compensates each charge and these cells don't, and the errors follow the defect's charge, by about 1 eV for each unit.", "warnings": ["Some of these results are doubtful; see the notes after them."], "definitions": "A level is the Fermi level at which two relaxed charges are equal in energy, whatever barrier lies between them. A vertical level keeps the atoms of its first charge, and has no attraction between electron and hole. Each method's edges are its own highest filled and lowest empty levels of the same cell with nothing added. They can be tail states, and they and the film's own traps can lie on the miscoordinated atoms that a fast quench leaves. U is the level at which a charge gains an electron less that at which it loses one. It is given only at sites where every carrier is on or beside the defect, so its mean needn't be the difference of the mean levels. A carrier counts as spread if under about half of it lies in a sphere of 15 atoms' volume. So small a cell can't hold a shallow, hydrogen-like state. A state with no unpaired electron is spin-restricted. Each method has its own state of each charge, which is the lowest that it found, except that one with a spread carrier has to be 0.7 eV lower to count, and one with a carrier trapped elsewhere 0.5 eV. Charges that weren't tried can be lower, as the film itself can trap further carriers. A bond is any contact within 0.45 Å of the covalent radii's sum that no third atom bridges at over 80°. Formation energies have the Fermi level at the method's own valence edge, and exchange atoms with Si and O₂ molecules. They leave out what the glass itself gained, where undoing the defect shows a gain. An atom's spin or share is that in its Voronoi cell.", "charges_tried": ["+2", "+1", "0", "−1", "−2"], "site": "1 of 6", "place_angstrom": [8.74, 8.62, 4.32], "bonds_of_the_O_that_was_there_in_r2scan": "Si at 1.60, Si at 1.60 Å", "the_host_cells_atoms_by_number_of_bonds_in_r2scan": {"O": {"2": 72}, "Si": {"4": 36}}, "structure_before_relaxing_made_from_the_r2scan_host": {"lattice_angstrom": [[11.376, -0.183, 0.083], [-0.183, 11.779, 0.377], [0.083, 0.377, 11.96]], "positions_angstrom": {"O1": [1.97, 9.82, 11.91], "O2": [2.3, 9.64, 4.19], "O3": [10.48, 2.21, 10.49], "O4": [1.3, 4.61, 3.98], "O5": [5.87, 3.27, 6.01], "O6": [4.55, 8.43, 3.78], "O7": [4.61, 11.02, 4.01], "O8": [11.03, 9.3, 10.87], "O9": [1.16, 7.24, 3.78], "O10": [1.61, 10.75, 9.49], "O11": [3.93, 6.27, 11.7], "O12": [4.97, 10.13, 6.44], "O13": [10.45, 5.49, 7.13], "O14": [9.49, 6.19, 12.12], "O15": [6.29, 6.56, 4.25], "O16": [3.85, 6.69, 9.14], "O17": [0.23, 9.35, 2.57], "O18": [5.28, 1.68, 1.22], "O19": [6.49, 10.69, 10.13], "O20": [9.2, 9.83, 6.56], "O21": [8.81, 4.47, 2.39], "O22": [4.32, 10.02, 8.95], "O23": [0.41, 2.1, 4.07], "O24": [6.4, 5.69, 6.76], "O25": [2.71, 11.08, 7.15], "O26": [5.01, 6.68, 1.91], "O27": [6.47, 3.86, 8.61], "O28": [10.86, 10.85, 0.69], "O29": [0.01, 9.15, 5.22], "O30": [6.12, 5.9, 10.27], "O31": [1.33, 6.48, 8.06], "O32": [1.57, 1.25, 7.79], "O33": [4.58, 4.18, 1.63], "O34": [8.68, 10.7, 11.4], "O35": [2.53, 0.57, 12.23], "O36": [7.26, 2.81, 3.79], "O37": [0.4, 1.68, 1.44], "O38": [8.39, 0.94, 9.36], "O39": [8.34, 3.88, 6.79], "O40": [9.13, 7.06, 2.36], "O41": [0.98, 3.34, 6.29], "O42": [11.14, 4.56, 11.08], "O43": [3.51, 9.99, 1.9], "O44": [5.22, 8.38, 10.73], "O45": [10.27, 3.97, 5.01], "O46": [10.62, 11.44, 3.35], "O47": [2.98, 8.46, 7.41], "O48": [6.85, 8.41, 2.46], "O49": [8.49, 4.7, 10.19], "O50": [8.59, 6.02, 5.35], "O51": [1.84, 8.19, 9.87], "O52": [10.85, 8.11, 7.69], "O53": [10.34, 6.46, 9.56], "O54": [6.0, 0.86, 5.24], "O55": [10.48, 1.89, 7.87], "O56": [2.49, 5.82, 1.98], "O57": [6.36, 3.37, 11.1], "O58": [7.77, 2.43, 1.17], "O59": [2.82, 2.29, 1.79], "O60": [9.56, 1.97, 2.91], "O61": [0.11, 10.85, 7.28], "O62": [9.08, 9.69, 2.03], "O63": [10.58, 11.65, 9.97], "O64": [0.95, 3.55, 8.92], "O65": [7.04, 0.82, 11.59], "O66": [11.23, 5.51, 2.11], "O67": [4.67, 2.54, 3.69], "O68": [4.29, 10.86, 11.42], "O69": [7.08, 10.49, 5.05], "O70": [1.66, 2.88, 11.32], "O71": [7.17, 8.11, 6.27], "Si72": [8.43, 8.43, 2.76], "Si73": [10.99, 1.27, 2.9], "Si74": [2.52, 7.44, 8.6], "Si75": [9.83, 5.47, 10.72], "Si76": [10.29, 10.69, 11.25], "Si77": [1.83, 1.63, 0.7], "Si78": [5.08, 9.95, 10.34], "Si79": [6.75, 4.14, 7.05], "Si80": [5.96, 2.37, 4.67], "Si81": [9.43, 4.84, 6.08], "Si82": [3.73, 9.78, 3.46], "Si83": [5.6, 11.08, 5.29], "Si84": [8.33, 2.94, 2.59], "Si85": [7.11, 6.62, 5.65], "Si86": [11.09, 6.58, 8.14], "Si87": [2.96, 10.51, 0.49], "Si88": [1.41, 11.43, 8.04], "Si89": [4.35, 2.66, 2.11], "Si90": [10.75, 9.39, 6.72], "Si91": [0.4, 3.38, 10.44], "Si92": [3.75, 9.9, 7.46], "Si93": [4.8, 6.82, 10.46], "Si94": [0.4, 3.55, 4.8], "Si95": [1.25, 9.54, 10.5], "Si96": [0.92, 8.83, 3.95], "Si97": [9.98, 1.26, 9.28], "Si98": [6.57, 1.88, 0.26], "Si99": [9.66, 5.68, 1.75], "Si100": [1.19, 5.85, 2.94], "Si101": [0.66, 2.57, 7.66], "Si102": [8.03, 9.31, 5.59], "Si103": [5.67, 7.51, 3.1], "Si104": [7.53, 11.69, 10.82], "Si105": [10.56, 10.31, 2.19], "Si106": [3.94, 5.63, 1.33], "Si107": [6.88, 4.48, 10.05], "Si108": [8.74, 8.62, 4.32]}}, "gap_in_hse06_ev": 7.56, "gap_in_r2scan_ev": 6.42, "levels": [{"charges": "+2/+1", "above_valence_edge_in_hse06_ev": 3.27, "below_conduction_edge_in_hse06_ev": 4.29, "above_valence_edge_in_r2scan_ev": 2.34}, {"charges": "+1/0", "above_valence_edge_in_hse06_ev": 2.62, "below_conduction_edge_in_hse06_ev": 4.94, "above_valence_edge_in_r2scan_ev": 1.82}, {"charges": "0/−1", "above_valence_edge_in_hse06_ev": 6.66, "below_conduction_edge_in_hse06_ev": 0.9, "above_valence_edge_in_r2scan_ev": 5.7}, {"charges": "−1/−2", "above_valence_edge_in_hse06_ev": 7.33, "below_conduction_edge_in_hse06_ev": 0.23, "above_valence_edge_in_r2scan_ev": 6.48}, {"charges": "+2/0", "above_valence_edge_in_hse06_ev": 2.94, "below_conduction_edge_in_hse06_ev": 4.62, "above_valence_edge_in_r2scan_ev": 2.08}], "vertical_levels": [{"from_charge": "+2", "to_charge": "+1", "above_valence_edge_in_hse06_ev": 5.12, "below_conduction_edge_in_hse06_ev": 2.44}, {"from_charge": "+1", "to_charge": "+2", "above_valence_edge_in_hse06_ev": 1.16, "below_conduction_edge_in_hse06_ev": 6.41}, {"from_charge": "+1", "to_charge": "0", "above_valence_edge_in_hse06_ev": 5.52, "below_conduction_edge_in_hse06_ev": 2.04}, {"from_charge": "0", "to_charge": "+1", "above_valence_edge_in_hse06_ev": 1.31, "below_conduction_edge_in_hse06_ev": 6.25}, {"from_charge": "0", "to_charge": "−1", "above_valence_edge_in_hse06_ev": 7.94, "below_conduction_edge_in_hse06_ev": -0.38, "notes_on_hse06": ["Here it lies within the conduction band."]}, {"from_charge": "−1", "to_charge": "0", "above_valence_edge_in_hse06_ev": 5.11, "below_conduction_edge_in_hse06_ev": 2.46}, {"from_charge": "−1", "to_charge": "−2", "above_valence_edge_in_hse06_ev": 8.65, "below_conduction_edge_in_hse06_ev": -1.09, "notes_on_hse06": ["Here it lies within the conduction band."]}, {"from_charge": "−2", "to_charge": "−1", "above_valence_edge_in_hse06_ev": 5.93, "below_conduction_edge_in_hse06_ev": 1.64}], "u_by_charge_in_hse06_ev": {"+1": -0.65, "0": 4.04, "−1": 0.67}, "states_in_hse06": [{"charge": "+2", "unpaired_electrons": 0, "carriers": "on or beside the defect", "lowest_of_the_charges_tried_at_fermi_levels": "below 2.94 eV", "formation_energy_in_r2scan_ev": 3.42, "correction_included_in_hse06_ev": 1.9, "bonds_of_the_added_Si": "O at 1.59, O at 1.76, O at 1.78, Si at 2.45 Å", "new_bonds_between_anions": ["O21–Si108 at 1.79 Å", "O40–Si108 at 1.76 Å", "O50–Si108 at 1.59 Å"], "shortest_new_or_shortened_unbridged_contacts_between_the_films_cations": ["Si72–Si102 at 2.36 Å"], "other_minima": [{"uncorrected_energy_over_this_in_hse06_ev": 0.1, "unpaired_electrons": 0}], "unpaired_electrons_tried_in_either_method": [0, 2], "starts": {"HSE06": 2, "r²SCAN": 21}, "largest_force_ev_per_angstrom": 0.043, "relaxed_positions_of_atoms_that_moved_over_0.15_angstrom": {"O1": [1.95, 10.0, 11.89], "O2": [2.43, 9.54, 4.1], "O4": [1.15, 4.55, 4.03], "O6": [4.22, 8.72, 2.4], "O7": [4.7, 10.85, 3.9], "O10": [1.57, 10.58, 9.36], "O11": [3.92, 6.46, 11.8], "O13": [10.44, 5.42, 7.39], "O14": [9.38, 6.23, 12.22], "O15": [5.33, 7.4, 4.42], "O18": [5.43, 1.63, 1.18], "O19": [6.49, 10.84, 10.19], "O20": [9.28, 9.72, 6.15], "O21": [8.7, 4.64, 2.72], "O22": [4.35, 10.23, 8.94], "O23": [0.51, 1.98, 4.06], "O24": [6.0, 5.69, 6.4], "O26": [5.13, 6.31, 2.09], "O27": [6.43, 4.14, 8.51], "O29": [0.17, 9.03, 5.22], "O31": [1.26, 6.57, 8.18], "O32": [1.63, 1.17, 7.9], "O33": [4.51, 4.02, 1.38], "O35": [2.41, 0.89, 11.6], "O39": [8.18, 4.24, 6.59], "O40": [8.96, 6.94, 2.75], "O41": [1.27, 3.19, 6.33], "O42": [11.06, 4.73, 10.98], "O43": [3.02, 10.92, 1.91], "O45": [10.37, 3.53, 5.42], "O49": [8.44, 4.85, 10.18], "O50": [9.48, 5.86, 5.02], "O51": [1.9, 8.14, 10.06], "O53": [10.23, 6.71, 9.65], "O55": [10.61, 1.94, 7.94], "O56": [2.5, 5.62, 2.04], "O58": [7.78, 2.72, 1.18], "O59": [2.89, 2.06, 1.75], "O60": [9.71, 2.16, 2.82], "O62": [9.12, 9.56, 2.14], "O64": [1.09, 3.57, 8.96], "O65": [7.3, 0.92, 11.66], "O70": [1.62, 3.33, 11.51], "O71": [7.37, 7.9, 6.04], "Si72": [8.27, 8.57, 3.01], "Si75": [9.75, 5.61, 10.71], "Si77": [1.83, 1.75, 0.57], "Si79": [6.6, 4.26, 6.93], "Si81": [9.65, 4.73, 6.2], "Si82": [3.59, 10.04, 3.1], "Si85": [6.47, 6.76, 5.34], "Si87": [2.84, 10.85, 0.31], "Si89": [4.39, 2.55, 2.01], "Si91": [0.43, 3.56, 10.45], "Si94": [0.52, 3.35, 4.92], "Si101": [0.83, 2.54, 7.74], "Si102": [8.06, 9.18, 5.28], "Si103": [5.35, 7.7, 2.81], "Si108": [8.29, 5.86, 3.96]}}, {"charge": "+1", "unpaired_electrons": 1, "carriers": "on or beside the defect", "formation_energy_in_r2scan_ev": 5.76, "correction_included_in_hse06_ev": 0.52, "bonds_of_the_added_Si": "O at 1.63, O at 1.79, Si at 2.37 Å", "new_bonds_between_anions": ["O40–Si108 at 1.79 Å", "O50–Si108 at 1.63 Å"], "shortest_new_or_shortened_unbridged_contacts_between_the_films_cations": ["Si72–Si102 at 2.38 Å"], "atoms_with_most_spin": [{"atom": "Si108", "spin": 0.56}, {"atom": "Si85", "spin": 0.12, "from_the_added_atom_angstrom": 2.4, "bonds": "O at 1.60, O at 1.62, O at 1.62, Si at 2.37 Å"}], "other_minima": [{"uncorrected_energy_over_this_in_hse06_ev": 0.13, "unpaired_electrons": 1}], "unpaired_electrons_tried_in_either_method": [1, 3], "starts": {"HSE06": 2, "r²SCAN": 22}, "largest_force_ev_per_angstrom": 0.024, "relaxed_positions_of_atoms_that_moved_over_0.15_angstrom": {"O1": [1.94, 10.05, 11.87], "O4": [1.05, 4.53, 3.98], "O6": [4.18, 8.76, 2.42], "O7": [4.69, 10.92, 3.89], "O9": [1.39, 7.15, 3.85], "O10": [1.54, 10.61, 9.33], "O11": [3.91, 6.55, 11.85], "O13": [10.48, 5.43, 7.34], "O14": [9.42, 6.3, 12.22], "O15": [5.23, 7.54, 4.53], "O17": [0.33, 9.17, 2.59], "O20": [9.28, 9.77, 6.11], "O21": [9.05, 4.33, 2.46], "O22": [4.3, 10.29, 8.93], "O24": [6.0, 5.83, 6.51], "O25": [2.63, 11.03, 7.02], "O26": [5.06, 6.32, 2.22], "O27": [6.37, 4.16, 8.51], "O28": [10.79, 10.7, 0.8], "O29": [0.17, 9.02, 5.21], "O30": [6.04, 5.96, 10.42], "O31": [1.26, 6.63, 8.16], "O33": [4.51, 4.06, 1.32], "O35": [2.43, 0.92, 11.6], "O37": [0.45, 1.5, 1.42], "O39": [8.17, 4.29, 6.7], "O40": [8.75, 6.77, 2.76], "O41": [1.17, 3.2, 6.3], "O42": [11.03, 4.75, 10.96], "O43": [3.0, 10.95, 1.91], "O44": [5.17, 8.49, 10.63], "O45": [10.28, 3.56, 5.38], "O46": [10.66, 11.28, 3.4], "O47": [3.06, 8.49, 7.54], "O49": [8.4, 4.89, 10.19], "O50": [9.35, 5.93, 5.05], "O51": [1.92, 8.18, 10.04], "O52": [10.72, 8.14, 7.61], "O53": [10.21, 6.71, 9.61], "O56": [2.47, 5.59, 2.04], "O57": [6.4, 3.34, 10.95], "O58": [7.78, 2.57, 1.1], "O59": [2.86, 2.13, 1.74], "O60": [9.58, 1.77, 2.8], "O62": [9.17, 9.37, 2.23], "O63": [10.67, 11.71, 10.14], "O66": [11.22, 5.78, 2.16], "O67": [4.75, 2.61, 3.55], "O70": [1.54, 3.32, 11.52], "Si72": [8.23, 8.43, 3.09], "Si73": [11.04, 1.1, 2.88], "Si75": [9.72, 5.66, 10.72], "Si77": [1.8, 1.75, 0.59], "Si79": [6.58, 4.36, 6.93], "Si81": [9.6, 4.78, 6.18], "Si82": [3.58, 10.08, 3.11], "Si84": [8.41, 2.81, 2.55], "Si85": [6.43, 6.95, 5.45], "Si87": [2.84, 10.88, 0.31], "Si89": [4.37, 2.6, 1.97], "Si91": [0.37, 3.57, 10.44], "Si94": [0.42, 3.35, 4.88], "Si96": [1.09, 8.73, 3.95], "Si102": [8.01, 9.25, 5.31], "Si103": [5.3, 7.73, 2.91], "Si105": [10.62, 10.11, 2.28], "Si108": [8.02, 5.83, 4.11]}}, {"charge": "0", "unpaired_electrons": 0, "carriers": "on or beside the defect", "lowest_of_the_charges_tried_at_fermi_levels": "above 2.94 eV and below 6.66 eV", "formation_energy_in_r2scan_ev": 7.58, "bonds_of_the_added_Si": "O at 1.64, Si at 2.25, Si at 2.29, Si at 2.30 Å", "new_bonds_between_anions": ["O50–Si108 at 1.64 Å"], "other_minima": [{"uncorrected_energy_over_this_in_hse06_ev": 0.51, "unpaired_electrons": 0}], "unpaired_electrons_tried_in_either_method": [0, 2], "starts": {"HSE06": 2, "r²SCAN": 30}, "largest_force_ev_per_angstrom": 0.036, "relaxed_positions_of_atoms_that_moved_over_0.15_angstrom": {"O1": [1.93, 10.03, 11.95], "O2": [2.15, 9.65, 4.19], "O3": [10.66, 2.28, 10.52], "O4": [1.12, 4.63, 3.98], "O5": [6.03, 3.18, 5.9], "O6": [3.99, 8.55, 2.69], "O7": [4.65, 10.66, 4.12], "O10": [1.47, 10.64, 9.42], "O11": [4.28, 6.68, 12.09], "O12": [4.99, 10.27, 6.67], "O13": [10.61, 5.42, 7.28], "O14": [9.49, 5.8, 12.01], "O15": [5.27, 7.66, 4.78], "O16": [3.85, 6.56, 9.51], "O17": [0.0, 9.35, 2.65], "O18": [5.37, 1.67, 1.08], "O19": [6.4, 10.93, 10.06], "O20": [9.1, 9.66, 6.96], "O21": [8.73, 4.65, 2.48], "O22": [4.14, 10.23, 9.13], "O24": [5.78, 5.69, 6.54], "O25": [2.55, 10.73, 7.06], "O26": [4.94, 6.15, 2.67], "O27": [6.44, 4.04, 8.43], "O28": [10.48, 10.72, 0.86], "O29": [-0.24, 9.19, 5.19], "O31": [1.4, 6.45, 8.32], "O32": [1.74, 1.11, 7.66], "O33": [4.4, 4.05, 1.38], "O34": [8.58, 10.54, 11.27], "O35": [2.56, 0.84, 11.67], "O36": [7.44, 2.68, 3.74], "O37": [0.52, 1.39, 1.4], "O38": [8.54, 0.97, 9.39], "O39": [8.18, 4.58, 6.57], "O40": [9.0, 7.19, 1.7], "O41": [1.13, 3.22, 6.26], "O42": [11.26, 4.71, 10.57], "O43": [3.07, 10.85, 2.04], "O44": [5.4, 8.47, 10.6], "O45": [10.27, 3.73, 5.25], "O46": [10.35, 11.52, 3.42], "O47": [3.24, 8.3, 7.68], "O48": [6.56, 8.22, 2.44], "O49": [8.53, 4.68, 9.92], "O50": [9.6, 6.26, 5.07], "O51": [1.92, 8.19, 10.09], "O52": [11.13, 8.1, 7.64], "O53": [10.22, 6.68, 9.52], "O54": [6.06, 0.75, 5.05], "O55": [10.67, 1.81, 7.95], "O57": [6.46, 3.3, 10.89], "O58": [7.77, 2.66, 1.09], "O59": [2.9, 2.05, 1.81], "O60": [9.77, 2.24, 2.6], "O62": [8.76, 9.64, 2.53], "O63": [10.64, 11.64, 10.19], "O64": [1.28, 3.34, 8.92], "O65": [7.26, 0.86, 11.63], "O66": [11.14, 5.63, 2.09], "O67": [4.84, 2.55, 3.55], "O68": [4.39, 10.77, 11.68], "O69": [7.1, 10.25, 5.27], "O70": [1.65, 3.25, 11.53], "O71": [6.73, 8.2, 6.96], "Si72": [8.16, 8.15, 2.7], "Si74": [2.61, 7.37, 8.87], "Si75": [9.83, 5.46, 10.5], "Si76": [10.19, 10.59, 11.34], "Si79": [6.61, 4.33, 6.86], "Si80": [6.09, 2.29, 4.55], "Si81": [9.65, 4.98, 6.06], "Si82": [3.46, 9.94, 3.3], "Si83": [5.63, 10.94, 5.37], "Si84": [8.41, 3.06, 2.5], "Si85": [6.33, 7.03, 5.84], "Si87": [2.91, 10.78, 0.44], "Si88": [1.36, 11.3, 7.97], "Si89": [4.4, 2.57, 2.0], "Si91": [0.56, 3.46, 10.36], "Si92": [3.77, 9.84, 7.62], "Si93": [4.96, 6.9, 10.64], "Si96": [0.76, 8.84, 3.98], "Si97": [10.13, 1.26, 9.37], "Si98": [6.68, 1.93, 0.16], "Si99": [9.6, 5.71, 1.61], "Si101": [0.86, 2.45, 7.64], "Si102": [7.87, 9.08, 6.1], "Si103": [5.23, 7.64, 3.15], "Si105": [10.24, 10.27, 2.39], "Si106": [3.93, 5.58, 1.54], "Si108": [8.34, 7.27, 4.76]}}, {"charge": "−1", "unpaired_electrons": 1, "carriers": "on or beside the defect", "lowest_of_the_charges_tried_at_fermi_levels": "above 6.66 eV and below 7.33 eV", "formation_energy_in_r2scan_ev": 13.28, "correction_included_in_hse06_ev": 0.31, "bonds_of_the_added_Si": "O at 1.70, Si at 2.23, Si at 2.26, Si at 2.28 Å", "new_bonds_between_anions": ["O50–Si108 at 1.70 Å"], "atoms_with_most_spin": [{"atom": "Si108", "spin": 0.38}, {"atom": "Si102", "spin": 0.15, "from_the_added_atom_angstrom": 2.3, "bonds": "O at 1.64, O at 1.66, O at 1.68, Si at 2.28 Å"}, {"atom": "O50", "spin": 0.1, "from_the_added_atom_angstrom": 1.7, "bonds": "Si at 1.60, Si at 1.70 Å"}], "unpaired_electrons_tried_in_either_method": [1], "starts": {"HSE06": 1, "r²SCAN": 23}, "largest_force_ev_per_angstrom": 0.036, "relaxed_positions_of_atoms_that_moved_over_0.15_angstrom": {"O3": [10.66, 2.27, 10.49], "O4": [1.13, 4.62, 4.02], "O5": [5.96, 3.3, 5.86], "O6": [4.1, 8.52, 2.68], "O7": [4.72, 10.71, 4.02], "O10": [1.51, 10.61, 9.47], "O11": [4.21, 6.68, 12.04], "O12": [4.91, 10.29, 6.55], "O13": [10.6, 5.43, 7.19], "O14": [9.53, 5.9, 12.01], "O15": [5.31, 7.53, 4.78], "O16": [3.81, 6.53, 9.45], "O17": [0.08, 9.35, 2.66], "O18": [5.38, 1.69, 1.08], "O19": [6.42, 10.88, 10.03], "O20": [9.1, 9.85, 6.86], "O21": [8.73, 4.59, 2.38], "O22": [4.18, 10.23, 9.04], "O23": [0.54, 2.03, 3.96], "O24": [5.96, 5.81, 6.63], "O25": [2.51, 10.73, 7.07], "O26": [4.99, 6.11, 2.59], "O27": [6.46, 4.02, 8.43], "O28": [10.5, 10.68, 0.88], "O29": [-0.1, 9.31, 5.22], "O31": [1.36, 6.47, 8.23], "O32": [1.78, 1.09, 7.79], "O33": [4.31, 4.05, 1.29], "O34": [8.59, 10.52, 11.29], "O35": [2.5, 0.77, 11.65], "O36": [7.38, 2.7, 3.7], "O37": [0.47, 1.44, 1.34], "O38": [8.56, 0.94, 9.38], "O39": [8.24, 4.4, 6.58], "O40": [9.04, 7.19, 1.79], "O41": [1.24, 3.12, 6.24], "O42": [11.25, 4.71, 10.62], "O43": [3.11, 10.79, 1.99], "O44": [5.36, 8.45, 10.55], "O45": [10.34, 3.53, 5.34], "O46": [10.43, 11.5, 3.42], "O47": [3.22, 8.3, 7.64], "O48": [6.66, 8.15, 2.48], "O49": [8.52, 4.7, 9.96], "O50": [9.61, 5.94, 4.82], "O51": [1.89, 8.14, 10.06], "O52": [11.04, 8.13, 7.62], "O53": [10.22, 6.65, 9.47], "O54": [5.91, 0.86, 5.06], "O55": [10.71, 1.77, 7.94], "O57": [6.47, 3.29, 10.9], "O58": [7.83, 2.54, 1.07], "O59": [2.89, 1.99, 1.76], "O60": [9.76, 2.2, 2.71], "O61": [-0.04, 10.93, 7.33], "O62": [8.81, 9.62, 2.61], "O63": [10.66, 11.63, 10.22], "O64": [1.26, 3.39, 8.88], "O65": [7.21, 0.82, 11.59], "O67": [4.78, 2.65, 3.51], "O68": [4.36, 10.77, 11.59], "O69": [7.13, 10.48, 5.29], "O70": [1.67, 3.21, 11.47], "O71": [6.74, 8.37, 6.92], "Si72": [8.25, 8.11, 2.88], "Si74": [2.58, 7.36, 8.81], "Si75": [9.84, 5.48, 10.51], "Si76": [10.2, 10.57, 11.36], "Si79": [6.66, 4.37, 6.86], "Si81": [9.67, 4.85, 5.99], "Si82": [3.56, 9.91, 3.25], "Si85": [6.51, 7.12, 5.84], "Si87": [2.89, 10.73, 0.4], "Si88": [1.36, 11.29, 8.03], "Si89": [4.36, 2.59, 1.95], "Si91": [0.55, 3.47, 10.34], "Si93": [4.91, 6.88, 10.6], "Si94": [0.48, 3.39, 4.84], "Si97": [10.15, 1.22, 9.36], "Si98": [6.68, 1.9, 0.15], "Si101": [0.9, 2.42, 7.65], "Si102": [7.88, 9.18, 5.99], "Si103": [5.32, 7.58, 3.17], "Si105": [10.29, 10.23, 2.42], "Si106": [3.91, 5.59, 1.51], "Si108": [8.58, 7.29, 4.92]}}, {"charge": "−2", "unpaired_electrons": 0, "lowest_of_the_charges_tried_at_fermi_levels": "above 7.33 eV", "formation_energy_in_r2scan_ev": 19.75, "correction_included_in_hse06_ev": 1.46, "bonds_of_the_added_Si": "O at 1.79, Si at 2.20, Si at 2.28, Si at 2.40 Å", "new_bonds_between_anions": ["O50–Si108 at 1.79 Å"], "other_minima": [{"uncorrected_energy_over_this_in_hse06_ev": 0.36, "unpaired_electrons": 0}], "unpaired_electrons_tried_in_either_method": [0], "starts": {"HSE06": 2, "r²SCAN": 11}, "largest_force_ev_per_angstrom": 0.042, "relaxed_positions_of_atoms_that_moved_over_0.15_angstrom": {"O3": [10.66, 2.26, 10.48], "O4": [1.12, 4.61, 4.08], "O5": [5.96, 3.42, 5.84], "O6": [4.22, 8.5, 2.68], "O7": [4.75, 10.78, 3.95], "O8": [11.0, 9.18, 11.0], "O9": [1.05, 7.25, 3.88], "O10": [1.53, 10.58, 9.51], "O11": [4.12, 6.7, 12.02], "O12": [4.83, 10.32, 6.46], "O13": [10.62, 5.4, 7.1], "O14": [9.61, 6.05, 11.97], "O15": [5.42, 7.39, 4.77], "O16": [3.78, 6.5, 9.42], "O18": [5.38, 1.71, 1.1], "O19": [6.44, 10.83, 10.01], "O20": [9.1, 9.94, 6.74], "O21": [8.7, 4.55, 2.21], "O22": [4.2, 10.25, 8.97], "O23": [0.63, 2.01, 3.94], "O24": [6.19, 5.89, 6.71], "O25": [2.45, 10.71, 7.06], "O26": [5.02, 6.09, 2.52], "O27": [6.44, 4.02, 8.47], "O28": [10.51, 10.66, 0.9], "O29": [0.06, 9.44, 5.26], "O32": [1.78, 1.05, 7.86], "O33": [4.23, 4.05, 1.22], "O34": [8.59, 10.51, 11.31], "O35": [2.44, 0.72, 11.66], "O36": [7.35, 2.73, 3.68], "O37": [0.44, 1.48, 1.33], "O38": [8.57, 0.91, 9.39], "O39": [8.3, 4.21, 6.7], "O40": [9.1, 7.21, 1.87], "O41": [1.34, 3.04, 6.25], "O42": [11.24, 4.69, 10.64], "O43": [3.14, 10.73, 1.95], "O44": [5.3, 8.44, 10.51], "O45": [10.4, 3.34, 5.46], "O46": [10.46, 11.52, 3.42], "O47": [3.21, 8.3, 7.62], "O48": [6.76, 8.08, 2.52], "O49": [8.5, 4.73, 10.02], "O50": [9.49, 5.6, 4.69], "O51": [1.86, 8.09, 10.03], "O52": [11.03, 8.14, 7.6], "O53": [10.22, 6.6, 9.39], "O54": [5.77, 0.97, 5.06], "O55": [10.72, 1.74, 7.95], "O56": [2.4, 5.79, 2.1], "O57": [6.49, 3.3, 10.95], "O58": [7.89, 2.38, 1.09], "O59": [2.89, 1.96, 1.74], "O60": [9.78, 2.23, 2.8], "O61": [-0.09, 10.9, 7.42], "O62": [8.86, 9.6, 2.67], "O63": [10.67, 11.6, 10.25], "O64": [1.25, 3.39, 8.88], "O67": [4.75, 2.77, 3.48], "O69": [7.11, 10.7, 5.31], "O70": [1.69, 3.18, 11.44], "O71": [6.77, 8.5, 6.83], "Si72": [8.33, 8.08, 3.06], "Si74": [2.55, 7.34, 8.77], "Si75": [9.85, 5.51, 10.51], "Si76": [10.2, 10.54, 11.39], "Si79": [6.72, 4.39, 6.9], "Si80": [5.98, 2.47, 4.52], "Si81": [9.66, 4.7, 5.97], "Si82": [3.63, 9.88, 3.22], "Si85": [6.71, 7.18, 5.81], "Si87": [2.88, 10.68, 0.38], "Si88": [1.32, 11.25, 8.06], "Si89": [4.34, 2.62, 1.93], "Si91": [0.55, 3.46, 10.33], "Si93": [4.85, 6.87, 10.59], "Si94": [0.53, 3.33, 4.87], "Si97": [10.16, 1.19, 9.37], "Si98": [6.69, 1.86, 0.17], "Si100": [1.06, 5.86, 3.03], "Si101": [0.92, 2.38, 7.66], "Si102": [7.88, 9.29, 5.81], "Si103": [5.42, 7.52, 3.17], "Si105": [10.31, 10.22, 2.46], "Si106": [3.88, 5.6, 1.49], "Si108": [8.85, 7.24, 5.02]}}], "notes_on_the_results": {"warnings": ["HSE06 often shares a hole between two O in silica, as at five of our six sites of Al there, where spin resonance finds it on one."]}}